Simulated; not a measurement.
{"formula": "Y5AsSe4", "space_group": "Immm", "property": "band gap", "method": {"name": "HSE06, without phonons or spin–orbit coupling", "program": "dft", "known_error": "In our tests HSE06 closed several narrow gaps, of up to 0.3 eV, and an optical one of 0.75 eV. A zero can also be false where the real crystal has a lower symmetry."}, "notes": ["The calculation keeps the crystal's symmetry, so it could miss a gap that needs orbitals or charges to order, or atoms to pair."], "values": {"band_gap_eV": 0.0}, "structure": {"cell": {"a": 4.084, "b": 5.768, "c": 20.413}, "sites": [["Y", "2a", 0, 0, 0], ["Y", "4i", 0, 0, 0.2008], ["Y", "4i", 0, 0, 0.4032], ["As", "2d", 0.5, 0, 0.5], ["Se", "4j", 0.5, 0, 0.1009], ["Se", "4j", 0.5, 0, 0.3007]], "relaxed_in": "r²SCAN", "starting_structure": "a calculated one from the Alexandria database"}, "ground_state": {"method": "r²SCAN", "program": "dft", "energy_above_hull_meV_per_atom": 7, "band_gap_eV": 0.0, "magnetic_order": "none"}, "run_times": {"this_property": ["HSE06 single point with band energies (10 atoms, 64 k-points, bands at 10 k-points): 22 s on 16 vCPUs (AMD EPYC)."]}}